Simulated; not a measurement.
{"formula": "Al3CrO6", "space_group": "R3", "property": "spontaneous polarisation and its reversal", "method": {"name": "r²SCAN+U (U = 1 eV on Cr), by the Berry phase along a path from a relaxed non-polar structure, at 0 K", "program": "The DFT code, with our own scripts for that structure, the path, the branch and the barrier", "known_error": "In our tests on 22 ferroelectric phases, the polarisation at 0 K was typically 28% from the one measured at finite temperature and usually too high, by half or more in all five with barriers under 5 meV per atom. At worst it was 6.6 times the measured one in SrBi₂Ta₂O₉ and 3.5 times in Sn₂P₂S₆, or 1.9 and 2.3 times other published values, which we took up only after seeing those misses. No measurement tests the barrier or the field."}, "notes": ["The polarisation is the change from the reference, a non-polar structure halfway to the reversed crystal, on the one branch that the Berry phase follows over 10 points of a path from there to the crystal, which are interpolated and not relaxed. It is the charge that this route carries, and one that moves other atoms, or turns whole molecules, can give another size or the opposite sign.", "The reference was relaxed with its symmetry held, and is given with its own axes, origin and order of sites.", "The shifts of the crystal's sites run from the reference to the crystal, and are measured from the mean of the O atoms.", "The ideal field comes from the path's steepest slope of the energy against the polarisation, with the whole crystal turning over at once. Real crystals switch at far lower fields, by moving the walls between domains, if they don't break down first.", "Of five far references that were found, DFT was given only the two that a learned potential, PET-OMat, chose after relaxing each itself. No value here is the potential's.", "References were sought only in the cell of the crystal's magnetic order. An antipolar order that needs a larger cell wasn't tried, and could lie far lower, even below the crystal.", "The remaining notes are on the crystal's structure and ground state.", "In our tests on oxides, the gap in r²SCAN with a U missed measured ones by 0.5 eV on average, and was about as often too wide as too narrow.", "r²SCAN+U can choose the wrong magnetic order, or give one to a crystal that really has none."], "caution": "Some of these results are doubtful; see the notes after them.", "values": {"spontaneous_polarisation_μC_per_cm2": 115, "switching_barrier_upper_bound_meV_per_atom": 248, "polar_well_depth_upper_bound_meV_per_atom": 63.6, "ideal_switching_field_upper_bound_MV_per_cm": 118, "its_components_along_the_axes_μC_per_cm2": {"c": 115}, "quanta_between_branches_μC_per_cm2": {"c": 239}, "shifts_along_the_polarisation_Å": {"Al1": 0.11, "Al2": 0.24, "Al3": 1.6, "Cr": 0.22, "O1": -0.12, "O2": 0.12}, "reference_band_gap_eV": 3.9, "reference_energy_above_the_crystal_meV_per_atom": 63.6, "reference_structure": {"space_group": "R-3", "cell": {"a": 4.877, "c": 13.507}, "sites": [["Al", "3a", 0, 0, 0], ["Al", "6c", 0, 0, 0.1925], ["Cr", "3b", 0, 0, 0.5], ["O", "18f", 0.0008, 0.3018, 0.909]]}}, "structure": {"cell": {"a": 4.823, "c": 13.136}, "sites": [["Al", "3a", 0, 0, 0], ["Al", "3a", 0, 0, 0.2021], ["Al", "3a", 0, 0, 0.4986], ["Cr", "3a", 0, 0, 0.7007], ["O", "9b", 0.0039, 0.6901, 0.5993], ["O", "9b", 0.0147, 0.3066, 0.1021]], "relaxed_in": "r²SCAN+U (U = 1 eV on Cr)", "starting_structure": "a calculated one from the Materials Project"}, "ground_state": {"method": "r²SCAN+U", "program": "dft", "energy_above_hull_meV_per_atom": 16, "magnetic_order": "antiferromagnetic"}, "notes_on_the_results": {"notes": ["The path has a hump, 44% of the way from the crystal to the reference. It may be far smaller or absent on a better path, and another route could be easier. Without the hump, the barrier would be the reference's own height.", "The path has a gap at every point that was calculated.", "The search went on to far references, which take a large shear, or a shift of over 1.2 Å for some atom or 0.56 Å as a root mean square. Their paths' values are printed only for comparison, since a real crystal may well not switch by so long a route.", "A far one, in space group C2/m, lies 569 meV per atom above the crystal. Its unrelaxed path's barrier is 736 meV per atom, and it carries 4.6 μC/cm².", "A far one, in space group C2/m, lies 508 meV per atom above the crystal. Its unrelaxed path's barrier is 754 meV per atom, and it carries 4.6 μC/cm²."]}, "run_times": {"this_property": ["r²SCAN+U relaxation, 6 runs (20 atoms, spin-polarised): from 9 s (60 k-points, 2 steps) to 27 s (60 k-points, 12 steps) on 16 vCPUs (AMD EPYC), summing to 1.8 min.", "r²SCAN+U single point, 2 runs (20 atoms, spin-polarised): 12 s (224 k-points) and 14 s (200 k-points) on 16 vCPUs (AMD EPYC).", "r²SCAN+U single point with band energies, 7 runs (20 atoms, spin-polarised): from 17 s (192 k-points, bands at 133 k-points) to 31 s (200 k-points, bands at 197 k-points) on 16 vCPUs, summing to 2.6 min.", "r²SCAN+U single point with Berry-phase polarisation, 41 runs (20 atoms, spin-polarised): from 11 s (100 k-points) to 62 s (144 k-points) on 16 vCPUs, summing to 14 min.", "The learned potential PET-OMat, screening of polarisation-switching paths (20 atoms, 5 paths): 22 s on 4 vCPUs (Intel Xeon).", "Together these used 5.0 vCPU-hours."]}}